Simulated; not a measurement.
{"formula": "C5H5ClCuN3O2", "space_group": "P2_1/c", "property": "effective masses", "method": {"name": "r²SCAN+rVV10 without spin–orbit coupling or phonons, as the bare bands' conductivity masses, averaged over each edge's carriers at 300 K", "program": "The DFT code and BoltzTraP2 26.3.1"}, "notes": ["A carrier's mass is the harmonic mean over directions.", "The distance to the next band is the least at one k-point, among the states within 0.1 eV of the edge.", "A density-of-states mass gives the effective density of states at 300 K, and can lie under the conductivity mass where a band isn't parabolic.", "Values are capped at 50 mₑ. A heavier mass is only rough, and the interpolation's noise can make it far too light.", "Coordinates of k are in the reciprocal axes of the conventional cell.", "The remaining notes are on the crystal's structure and ground state.", "r²SCAN+rVV10 puts Cu's and Ag's filled d levels too high, so such a compound's gap is typically 0.6 to 1.1 eV too narrow, and can close."], "caution": "Some of these results are doubtful; see the notes after them.", "values": {"electron_mass_mₑ": 4.8, "electron_masses_by_direction_mₑ": {"along b": 2.1, "at 17° from [10−1]": 8.4, "at 32° from the normal to the bc plane": 25}, "electron_density_of_states_mass_mₑ": 5.4, "effective_density_of_conduction_states_at_300_K_per_cm3": 3.1e+20, "conduction_bottom_at": "zone-boundary point k = (0.5, 0, 0)", "distance_to_the_next_conduction_band_eV": 0.0, "hole_mass_mₑ": 17, "hole_masses_by_direction_mₑ": {"normal to the bc plane": 6.7, "along b": "over 50", "along c": "over 50"}, "hole_density_of_states_mass_mₑ": 11, "effective_density_of_valence_states_at_300_K_per_cm3": 9.5e+20, "valence_top_at": "near k = (0.06, 0, −0.39)", "distance_to_the_next_valence_band_eV": 0.0}, "structure": {"cell": {"a": 3.619, "b": 15.3, "c": 13.074, "beta": 92.43}, "sites": [["Cu", "4e", 0.1516, 0.0206, 0.4139], ["C", "4e", 0.0822, 0.2369, 0.2114], ["C", "4e", 0.093, 0.698, 0.0918], ["C", "4e", 0.0734, 0.6992, 0.7316], ["C", "4e", 0.1447, 0.1531, 0.2544], ["C", "4e", 0.1648, 0.7193, 0.6312], ["O", "4e", 0.4079, 0.6749, 0.4806], ["O", "4e", 0.4196, 0.584, 0.6084], ["N", "4e", 0.0602, 0.1352, 0.3532], ["N", "4e", 0.2897, 0.0891, 0.2001], ["N", "4e", 0.3392, 0.6553, 0.5701], ["H", "4e", 0.1621, 0.2493, 0.134], ["H", "4e", 0.1623, 0.6813, 0.0144], ["H", "4e", 0.1254, 0.6348, 0.7627], ["H", "4e", 0.3366, 0.0296, 0.2317], ["H", "4e", 0.3683, 0.1002, 0.1277], ["Cl", "4e", 0.3559, 0.0711, 0.5961]], "relaxed_in": "r²SCAN+rVV10", "starting_structure": "a measured one from the Crystallography Open Database"}, "ground_state": {"method": "r²SCAN+rVV10", "program": "dft", "energy_above_hull_meV_per_atom": 350, "magnetic_order": "none"}, "notes_on_the_results": {"notes": ["Holes, whose edge lies at a point near k = (0.06, 0, −0.39): 6.68 mₑ normal to the bc plane, 57 along b and 91 along c, with a harmonic mean of 16.8. Their density-of-states mass, with all bands and valleys, is 11.3 mₑ. At the edge's own wavevector, the next band lies 0.03 eV lower. Among the states within 0.1 eV of the edge, that vertical distance falls to zero.", "HSE06 puts the valence top at Γ, so the holes' masses may differ from these.", "The gap of these bands, 0.66 eV, is well under HSE06's with spin–orbit coupling, 1.85, so their edges may be other states than the real ones, or have other shapes."], "on_the_method": {"known_error": "We have no test on bands as narrow as its electrons' and holes', whose masses depend strongly on the functional, and whose real carriers often hop as small polarons."}}, "run_times": {"this_property": ["r²SCAN+rVV10 single point with band energies, 7 runs (68 atoms, 40 k-points): from 18 s (bands at 2 k-points) to 94 s (bands at 320 k-points) on 16 vCPUs (AMD EPYC), summing to 6.7 min.", "BoltzTraP2, band interpolation and Boltzmann transport (68 atoms, 12 bands, 534 irreducible k-points): 9 s on 4 vCPUs (AMD EPYC).", "Together these used 1.8 vCPU-hours."]}}